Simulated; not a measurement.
{"formula": "Ni3Pt2Au", "space_group": "P4/mmm", "property": "Bader charges", "method": {"name": "r²SCAN, with Bader's analysis of the density", "program": "our DFT code", "known_error": "In our tests on over 100 crystals, our DFT code's and VASP's mean charges of an element differed by 0.01 e in the median, and by about 0.3 e at most, in perchlorates, where our DFT code's match a calculation with all the electrons."}, "notes": ["Sites are numbered by element in the order of the structure's list, and are given only where an element's atoms differ by 0.05 e or more.", "A Bader charge is not an oxidation state: in a salt it's usually smaller, and in an alloy it also counts how the atoms share the space.", "Our own script averages the atoms' charges, and gives any maximum of the density on a bond between two like atoms of a non-metal or metalloid to those atoms.", "Electrons between the atoms, as in an electride, count as an atom's unless the density has a maximum there.", "The values leave out spin–orbit coupling.", "The remaining notes are on the crystal's structure and ground state.", "r²SCAN can give a metal moments that are too large, or that the real one lacks, and can choose the wrong order."], "structure": {"cell": {"a": 2.735, "c": 10.766}, "sites": [["Ni", "1a", 0, 0, 0], ["Ni", "2g", 0, 0, 0.3255], ["Pt", "2h", 0.5, 0.5, 0.164], ["Au", "1d", 0.5, 0.5, 0.5]], "relaxed_in": "r²SCAN", "starting_structure": "a calculated one from the Alexandria database"}, "values": {"mean_charges_e": {"Ni": 0.4, "Pt": -0.43, "Au": -0.34}, "charges_of_unlike_sites_e": {"Ni1": 0.44, "Ni2": 0.38}, "mean_basin_volumes_Å3": {"Ni": 10.2, "Pt": 16.5, "Au": 17.1}}, "ground_state": {"method": "r²SCAN", "program": "our DFT code", "energy_above_hull_meV_per_atom": 52, "magnetic_order": "ferromagnetic"}, "run_times": {"this_property": ["Our DFT code, r²SCAN single point with Bader charges (6 atoms, 1,296 k-points, spin-polarised): 67 s on 4 vCPUs (AMD EPYC)."]}}